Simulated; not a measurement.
{"formula": "Sc4AsS2", "space_group": "Cmcm", "property": "surface energy and work function", "of": {"face": "(1 3 0)", "termination": "ScAs, with 2 Sc at 0.38 Å beneath it as cut"}, "method": {"name": "r²SCAN on a slab", "program": "dft", "known_error": "In our r²SCAN tests, work functions were 0.2 eV too low on average and up to 0.7 (37 faces of 16 crystals), and five elements' mean surface energies within 21% of measurement; compounds' are untested."}, "notes": ["The surface stress is rough: in our test on one face of a metal, it went from 0.8 to 1.9 N/m with the mesh and the thickness.", "The slab is bare and stoichiometric. A learned potential (PET-OMat) chose its cut and starting positions, from which r²SCAN relaxed it, with its middle held. A reconstruction may have been missed, and no other thickness was tried."], "structure": {"cell": {"a": 3.698, "b": 11.968, "c": 12.138}, "sites": [["Sc", "4a", 0, 0, 0], ["Sc", "4c", 0, 0.4445, 0.25], ["Sc", "8f", 0, 0.2705, 0.6216], ["As", "4c", 0, 0.1074, 0.25], ["S", "8f", 0, 0.3648, 0.0612]], "relaxed_in": "r²SCAN", "starting_structure": "a calculated one from the Open Quantum Materials Database", "slab": {"atoms": 56, "thickness_A": 10.8, "surface_cell": {"a": 8.16, "b": 12.14, "gamma": 90.0}}}, "values": {"surface_energy_J_per_m2": 0.9, "work_function_eV": 3.14, "tensile_surface_stress_averaged_over_directions_N_per_m": 1.5, "outer_atoms_move_out_from_slab_middle_A": {"As": 0.06, "Sc": -0.24}}, "ground_state": {"method": "r²SCAN", "program": "dft", "energy_above_hull_meV_per_atom": 11, "magnetic_order": "none"}, "notes_on_the_results": {"notes": ["The cut breaks 26.3 Sc–Sc (3.52 to 3.70 Å), 8.1 Sc–S (2.56 to 2.57 Å) and 6.1 Sc–As (2.69 to 2.83 Å) bonds per nm², for the two new faces together."]}, "run_times": {"this_property": ["The learned potential PET-OMat, first guess at the structure, which DFT may not use (14 atoms): 9 s on 4 vCPUs (AMD EPYC).", "The learned potential PET-OMat, screening and relaxations of candidate slabs, 3 runs (at most 112 atoms): from 37 s (1 face) to 8.7 min (14 faces) on 16 vCPUs, summing to 10 min.", "r²SCAN relaxation in a fixed cell (56 atoms, 15 k-points, cell with vacuum, 5 steps): 51 s on 16 vCPUs (AMD EPYC).", "r²SCAN relaxation in a fixed cell (28 atoms, 40 k-points, cell with vacuum, 5 steps): 6 s on one H100 GPU.", "r²SCAN single point, 4 runs: from 1.9 min (14 atoms, 840 k-points) to 4.5 min (28 atoms, 75 k-points, cell with vacuum) on 4 vCPUs, summing to 12 min.", "r²SCAN relaxation in a fixed cell, 2 runs (cell with vacuum): 71 s (14 atoms, 60 k-points, 5 steps) and 98 s (84 atoms, 12 k-points, 6 steps) on 16 vCPUs.", "r²SCAN single point, 4 runs: from 38 s (14 atoms, 135 k-points, cell with vacuum) to 71 s (14 atoms, 900 k-points) on 16 vCPUs, summing to 3.9 min.", "Together these used 5.5 vCPU-hours and 6 s of an H100.", "These runs were for 4 cuts of its faces together."]}}